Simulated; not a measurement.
{"fragment": "AlF2", "formula": "AlF2", "face": "Al₃Ta(110)", "about": "Part of a network of reactions for the thermal atomic layer deposition of Al3Ta on itself. The slab was cut from the crystal at rev-vdW-DF2's lattice (a = 3.846, c = 8.550 Å), and is 8.1 Å thick, with its lowest 57% of atoms held and Al outermost. In rev-vdW-DF2 it had the lowest surface energy of 23 endings of 9 low-index faces that aren't polar, each in its smallest cell, at chemical potentials midway between those of the film's equilibria with its two neighbouring solids. In rev-vdW-DF2's tests of this slab with Cl, CO and an adatom, a finer k-mesh than the energies' moved an energy of adsorption by up to 0.01 eV (0.7%), a wider cell (where the site was the same) by 0.01 eV (0.6%), and more held layers by 0.04 eV (2.3%), where the percentages are of those energies' mean size.", "method": "Plane-wave PAW DFT. rev-vdW-DF2 made the structures and vibrations, from starts that learned potentials proposed, and r²SCAN+rVV10, optB88-vdW and RPBE are single points on those structures. optB88-vdW is close kin to rev-vdW-DF2, so their agreement shows little, and RPBE has no dispersion, so it binds large fragments too weakly. A star marks what is adsorbed. Each fragment is alone in its cell on a clean face, where a film that grows is crowded and rough. Energies are electronic, with no zero-point energy unless they say so. The slab is Al66Ta18, with its lowest 48 atoms held, in a cell of 1.40 nm² by 25 Å, with a dipole correction. Its k-mesh is 2×2 shifted for structures and 3×3 for energies, which are extrapolated from a Gaussian smearing of 0.2 eV. Each energy had a search for lower electronic states. rev-vdW-DF2's also tested for a magnet, and the other methods have spin only where it found one. Free molecules and solids were relaxed in rev-vdW-DF2 too, in cells and meshes of their own, and each method has one cutoff for them and the slab. Atoms count as bonded within 1.22 times the sum of their covalent radii plus 0.1 Å, and hollows of different stacking aren't told apart. Wavenumbers are with the slab held still, so by the reduced mass the stretch of a bond to one of its atoms is too low, by up to about half where that atom is much the lighter.", "search": "The learned potential PET-MAD relaxed 112 starts, which were made by docking it at random sites. It then tried 64 changes to the lowest. Another learned potential relaxed 144 more starts. DFT relaxed 4 of the proposed structures.", "known_errors": ["Against 9 binding energies of H, O and small molecules on Ru, Rh and Ir, derived from measurements, the mean absolute error was 0.33 eV (29% of the mean size) in rev-vdW-DF2, 0.49 (43%) in r²SCAN+rVV10, 0.33 (29%) in optB88-vdW and 0.29 (25%) in RPBE. In rev-vdW-DF2, all of them were too strong. RPBE's error is mostly that of NH₃ and two alkanes, which it binds too weakly or not at all. In rev-vdW-DF2, 7 differences between them of over 0.2 eV (0.61 on average) were 25% off, and 100% had the right sign. So rev-vdW-DF2 missed our pass mark (0.2 eV and 25%, with differences under 50% off and 85% right in sign). Trends between faces are barely tested. No measured case had a halogen, a precursor or a large ligand, or was on Mo or a compound.", "In all 26 whole reactions that were checked against tabulated enthalpies (of metal halides, carbonyls and RuO₄), all four methods put the way from the gaseous precursor to the film too far uphill, by a mean 1.6 to 1.9 eV a molecule (47% to 57% of the mean size). Their spread doesn't show this error, and how it's shared among the steps is unknown.", "A random 75 early fragments were searched again, about three times as hard and from another seed. In rev-vdW-DF2 that found a state over 0.1 eV lower (3% of a mean formation energy) in 6 of them, by at most 0.8 eV. The larger ones among them had had about 50 to 65 starts on PET-MAD, where later ones have 112."], "first_starts_that_became_something_else_on_PET-MAD": {"AlF* + F*": 3}, "formation_energy_eV": {"reaction": "Al(solid) + 2 HF(g) → AlF2* + H2(g)", "rev-vdW-DF2": -3.61, "r²SCAN+rVV10": -3.81, "optB88-vdW": -3.85, "RPBE": -3.12, "range": "0.73 eV, 20% of their mean size (0.24 eV without RPBE)", "signs": "agree"}, "in_rev-vdW-DF2": {"bonded": "Al to 4 Al and 1 Ta; F to 1 Al", "bonds_to_the_slab_Å": {"Al1–Ta(s)": [2.63], "Al1–Al(s)": [2.77, 2.96, 2.99, 3.14], "F2–Al(s)": [1.93]}, "own_bonds_Å": {"Al1–F2": 1.82, "Al1–F3": 1.67}, "bader_charge_e": -0.43, "bader_charges_e": {"Al1": 1.42, "F2": -0.96, "F3": -0.88}, "work_function_eV": {"clean": 4.01, "with_it": 4.38}, "d_band_centre_of_the_bonded_atoms_when_clean_eV": 0.47, "largest_move_of_a_slab_atom_Å": 0.14, "wavenumbers_cm-1": "56 96 108 166 184 224 324 500 792", "poses_and_their_eV_above_it_on_the_structures_mesh": [["Al to 4 Al and 1 Ta; F to 1 Al", 0.0], ["Al to 4 Al and 1 Ta; F to 1 Al (×2)", 0.43]], "structure_Å": "Al1 0.00 0.00 1.41; F2 -1.08 -1.39 1.89; F3 0.57 0.60 2.86; Ta(s) 0.17 0.14 -1.22; Al(s) 1.57 -2.03 -0.06; Al(s) -1.22 2.33 -0.01; Al(s) -1.28 -2.07 0.09; Al(s) 1.56 2.32 -0.03"}, "run_times": ["a search for a fragment's poses with the learned potential PET-MAD (87 atoms): 340 s on 16 vCPUs (AMD EPYC).", "relaxations with a learned potential, and not DFT (87 atoms): 22 s on one shared H100.", "rev-vdW-DF2 relaxation of a slab, 5 runs (84 to 87 atoms): 35 to 161 s each on 16 vCPUs (AMD EPYC).", "rev-vdW-DF2 single point on a slab, with a search for lower electronic states, 3 runs (84 to 87 atoms): 18 to 336 s each on 16 vCPUs (AMD EPYC, Intel Xeon).", "r²SCAN+rVV10 single point on a slab, with a search for lower electronic states, 2 runs (84 to 87 atoms): 126 to 228 s each on 16 vCPUs (AMD EPYC, Intel Xeon).", "optB88-vdW single point on a slab, with a search for lower electronic states, 2 runs (84 to 87 atoms): 29 to 44 s each on 16 vCPUs (AMD EPYC).", "RPBE single point on a slab, with a search for lower electronic states, 2 runs (84 to 87 atoms): 28 to 48 s each on 16 vCPUs (AMD EPYC, Intel Xeon).", "rev-vdW-DF2 force constants of an adsorbate by finite differences in the DFT code (87 atoms): 215 s on 16 vCPUs (AMD EPYC)."]}